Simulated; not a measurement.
{"formula": "MnF2", "space_group": "P4_2/mnm", "property": "sound speeds, the Debye temperature, and rough estimates of the thermal conductivity", "method": {"name": "Christoffel's equation for sound, starting from the crystal as relaxed in BLYP", "program": "dft", "run_in": "BLYP", "by_quantity": ["Debye temperature, longitudinal speed of sound, transverse speed of sound: BLYP, from the elastic constants"], "in_general": "The elastic constants, from strained cells in the ground state's own method, give the speeds and the Debye temperature. Cahill's model gives the conductivity of a glass, and Slack's formula a rough one for the crystal, with no scattering calculated and the anharmonicity guessed from Poisson's ratio. In our test on 51 measured crystals, with r²SCAN's elastic constants, Slack's was typically off by a factor of 2.6, either way. The ground state's own program gives the stresses. Our own scripts fit the elastic constants to them, and apply the published formulas."}, "values": {"longitudinal_sound_speed_of_a_polycrystal_in_km/s": 5.62, "shear_sound_speed_of_a_polycrystal_in_km/s": 2.72, "Debye_mean_of_the_sound_speeds_in_km/s": 2.99, "highest_sound_speed_in_any_direction_in_km/s": 6.27, "lowest_sound_speed_in_any_direction_in_km/s": 1.78, "acoustic_impedance_of_a_polycrystal_in_MRayl": 20.9, "Debye_temperature_from_the_elastic_constants_in_K": 371, "least_lattice_thermal_conductivity_at_300_K_by_Cahill's_model_in_W/(m_K)": 0.94, "lattice_thermal_conductivity_at_300_K_by_Slack's_formula_in_W/(m_K)": 2.6}, "structure": {"cell": {"a": 4.979, "c": 3.339}, "sites": [["Mn", "2a", 0, 0, 0], ["F", "4f", 0.3032, 0.3032, 0]], "relaxed_in": "BLYP", "starting_structure": "a measured one from the Crystallography Open Database"}, "notes_on_the_results": {"notes": ["Sound, from the elastic constants by the DFT code's BLYP: in a polycrystal 5.62 km/s lengthwise and 2.72 in shear, from a bulk modulus of 80.8 GPa, a shear modulus of 27.6 GPa and a density of 3.73 g/cm³. Its acoustic impedance is 20.9 MRayl.", "The three waves' speeds in km/s are 5.05, 4.00 and 2.63 along a; 6.27, 2.63 and 2.63 along c. Over all directions they range from 1.78 to 6.27.", "Debye temperature: 371 K, from a mean speed of 2.99 km/s, which is over the single crystal's directions and weights the slowest waves most.", "Cahill's model gives 0.94 W/(m K) at 300 K for the conductivity that its lattice would have as a glass, which is roughly the least that it could have.", "Slack's formula gives 2.6 W/(m K) at 300 K, for 6 atoms in the primitive cell and a Grüneisen parameter of 2.10, which is only guessed from Poisson's ratio, 0.35. No scattering of phonons was calculated."]}, "run_times": {"this_calculation": ["BLYP relaxation in a fixed cell for the elastic constants, 2 runs (6 atoms, 192 k-points, spin-polarised, 3 steps): 9 to 10 s each on 16 vCPUs (Intel Xeon).", "BLYP relaxation in a fixed cell for the elastic constants, 3 runs (6 atoms, 192 k-points, spin-polarised): from 8 s (1 step) to 16 s (4 steps) on 4 vCPUs (Intel Xeon), summing to 37 s.", "Together these used 7.5 vCPU-minutes."]}}